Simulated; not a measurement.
{"formula": "MgAu2Sn", "space_group": "Cmcm", "property": "optical response and colour of a metal", "method": {"name": "r²SCAN", "program": "dft", "known_error": "In our tests on 21 metals, its reflectance near 633 nm missed the measured one by 4 percentage points in the median, but by 19 to 28 in copper, TiN and AuAl₂, and in an earlier test by 38 in VN."}, "notes": ["The spectrum is that of independent particles, without local fields or spin–orbit coupling. The free electrons' damping isn't calculated, but taken as 0.1 eV. The transitions between bands are smeared by 0.1 eV, and their lifetimes, which would smooth peaks and dips, are left out.", "A reflectance is a flat surface's at normal incidence, and the colour is that of its mirror reflection in daylight. They and ε are means over polarisations. The film is free-standing and has that mean ε, and the sunlight is AM1.5G. The sphere is far smaller than the wavelength, and a value for a range is a mean over photon energy.", "r²SCAN puts the filled d bands of Au too high, so any transitions from them begin too low, in a true metal by some tenths of an eV.", "The lowest plasmon is taken as the first energy at which ε₁ rises through zero with an ε₂ under 2, or under 5 if that zero is sharp. The strongest peak of energy loss can lie far higher. Over 8 eV ε₁ often grazes zero, so the plasmon can be many eV wide, and another zero could have counted. Its energy hasn't been tested against measurement."], "caution": "The crystal's structure or ground state is in some doubt; see the notes after the results.", "structure": {"cell": {"a": 3.749, "b": 19.104, "c": 4.411}, "sites": [["Mg", "4c", 0, 0.0574, 0.25], ["Au", "4c", 0, 0.4462, 0.25], ["Au", "4c", 0, 0.6672, 0.25], ["Sn", "4c", 0, 0.8165, 0.25]], "relaxed_in": "r²SCAN", "starting_structure": "a calculated one from the Alexandria database"}, "values": {"unscreened_plasma_energy_of_free_electrons_eV": 6.94, "least_unscreened_plasma_energy_over_polarisations_eV": 6.39, "polarisation_of_plasmon_and_onset": "along c", "lowest_plasmon_eV": 10.63, "interband_onset_eV": null, "reflectance_percent": {"450 nm": 78, "550 nm": 82, "633 nm": 82, "650 nm": 82}, "permittivity_at_633_nm": {"ε1": -28, "ε2": 18}, "interband_ε2": {"0.5 eV": 108, "0.75 eV": 93, "1 eV": 77, "1.25 eV": 46, "1.5 eV": 33, "2 eV": 17, "3 eV": 6.8, "5 eV": 3.4}, "plasmonic_quality_−ε1/ε2_at_633_nm": 1.5, "colour_CIELAB": {"L*": 92, "a*": 0, "b*": 2, "C*": 2}, "sunlight_absorbed_by_an_opaque_piece_percent": 18, "daylight_through_a_10_nm_film_percent": 20, "width_of_hyperbolic_range_eV": 0.0, "absorption_of_a_small_sphere_in_water_um2_per_um3": {"400 to 700 nm": 9.5, "700 to 1350 nm": 1.7}, "mean_interband_ε2_from_800_to_2500_nm": 70}, "ground_state": {"method": "r²SCAN", "program": "dft", "energy_above_hull_meV_per_atom": 66, "magnetic_order": "none"}, "notes_on_the_results": {"notes": ["The free electrons' plasma energy is 6.94 eV (7.1 along a, 6.4 along b and 7.3 along c). The plasmon is given for light polarised along c, where the crystal conducts best. With the transitions between bands, the lowest plasmon lies at 10.63 eV, where that polarisation's ε₁ rises through zero and ε₂, with the free electrons' part, is 1.5.", "For light polarised along c, the ε₂ of the transitions between bands is already over 1 at 0.3 eV, the lowest energy that is looked at, so no onset is given. A clear window, in which it stays under 1 just above the plasmon, is looked for only where the plasmon lies under 5 eV.", "At 633 nm, depending on the polarisation, it reflects 85% along a, 83% along b and 78% along c, a contrast of 7 points.", "The absorption of a small sphere of it in water has no strong, clear peak between 0.5 and 5 eV, but rises to 142 μm² per μm³ by 5 eV. The sphere's plasmon needs ε₁ near −3.5 and a small ε₂.", "The remaining notes are on the crystal's structure and ground state.", "Learned potentials relaxed some other structures of this formula and put them higher, and DFT didn't calculate them, so one may still be lower."]}, "run_times": {"this_property": ["r²SCAN single point with independent-particle optics (8 atoms, 400 k-points, 112 bands, k·p interpolation between the k-points): 91 s on 4 vCPUs (AMD EPYC)."]}}